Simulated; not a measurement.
{"formula": "Tl4YNp3S8", "space_group": "R-3m", "property": "refractive index and optical absorption", "method": {"name": "r²SCAN+rVV10 by independent particles, moved to HSE06's gap, without excitons, local fields, phonons or spin–orbit coupling", "program": "dft", "known_error": "We have no test on magnets, and in our tests on 54 other crystals with direct gaps over 1.2 eV, it missed the refractive index measured below the gap by 3% on average."}, "notes": ["In a magnet one shift for all transitions is crude, and those within an ion's own shell, which colour many such crystals, are missing. With Tl and Np, spin–orbit coupling could lower the edge by anything from almost nothing to about 1.2 eV, and no value from this spectrum is corrected for that. If p, d or f levels of Tl and Np form a band edge, spin–orbit coupling mixes them, which can brighten a weak or forbidden transition, though not one that parity forbids, and can shrink the spread between polarisations. r²SCAN+rVV10 misplaces the f levels of Np, so the transitions from or to them are unreliable.", "Spin–orbit coupling, which is left out, splits a partly filled f shell, and may change the gap and this spectrum markedly.", "The onsets share the error of HSE06's gap. We have no test on such magnets, and in our tests on four magnetic dioxides of actinides HSE06 missed the measured gap by 0.3 eV on average.", "The remaining notes are on the crystal's structure and ground state.", "A partly filled 5f shell has several states in r²SCAN, and a calculation can end in one that is up to 0.1 eV per atom above the lowest, with another gap and another ranking of the magnetic orders.", "The ground state's moments on neptunium are the spins alone, without the orbital moments that spin–orbit coupling brings. The real moments on neptunium, and their order, may be quite different, or they may vanish.", "r²SCAN puts the filled 5f levels of neptunium too high and the empty ones too low, so the real gap may be much wider than r²SCAN's.", "The ground state's band edges weren't searched for again with spin–orbit coupling, so its gap with that may be too wide. The ground state's two gaps alone don't show whether spin–orbit coupling has inverted the bands.", "With spin–orbit coupling a gap in r²SCAN+rVV10 is usually too narrow, unless the bands are inverted, so it needn't be nearer the real one than the gap without.", "r²SCAN+rVV10 can choose the wrong magnetic order, or give one to a crystal that really has none."], "caution": "The crystal's structure or ground state is in some doubt; see the notes after the results.", "structure": {"cell": {"a": 8.177, "c": 22.199}, "sites": [["Tl", "3a", 0, 0, 0], ["Tl", "9e", 0.5, 0, 0], ["Y", "3b", 0, 0, 0.5], ["Np", "9d", 0.5, 0, 0.5], ["S", "6c", 0, 0, 0.2342], ["S", "18h", 0.1695, 0.8305, 0.0994]], "relaxed_in": "r²SCAN+rVV10", "starting_structure": "a calculated one from the Alexandria database"}, "values": {"refractive_index_at_long_wavelengths": 2.77, "electronic_permittivity": 7.65, "refractive_index_at_589_nm": 3.43, "refractive_index_at_589_nm_by_polarisation": {"across c": 3.71, "along c": 2.87}, "birefringence_at_long_wavelengths": 0.221, "birefringence_at_589_nm": 0.844, "abbe_number": null, "onset_of_direct_absorption_at_1_per_μm_eV": 1.67, "onset_above_band_gap_eV": 0.0, "onset_of_direct_absorption_at_10_per_μm_eV": 2.06, "direct_absorption_at_589_nm_per_μm": 15, "efficiency_of_an_ideal_solar_cell_0.5_μm_thick_by_direct_absorption_percent": 29.2}, "ground_state": {"method": "r²SCAN+rVV10", "program": "dft", "energy_above_hull_meV_per_atom": 5, "magnetic_order": "antiferromagnetic", "kind_of_order_is_decided_in_this_method": false}, "notes_on_the_results": {"notes": ["Every transition is moved up by 0.76 eV, which makes the least direct gap 1.67 eV, as in HSE06. That is also its band gap. The calculated cell, of 32 atoms, is nearly 8 copies of a smaller one, whose bands it folds together, so the least direct gap here may be an indirect gap of that smaller cell.", "The transition across r²SCAN+rVV10's least direct gap is weak: its Kane energy 2|p|²/m is 0.34 eV, as a mean over polarisations (0.51 across c and 0.00 along c). That is summed over the 2 transitions within about 0.03 eV of the lowest. The first transition at that point whose mean Kane energy is 1 eV or more lies 0.29 eV higher.", "Some polarisation reaches 1 per μm at 1.67 eV, and at 2.29 eV all of them do, a spread of 0.62 eV. By axis, it is first reached at 1.67 eV across c and 2.29 eV along c.", "Up to 9 eV, the mean ε₂, smoothed by 0.1 eV, has peaks of 5.2 at 2.2 eV and 12 at 5.2 eV.", "Light of 589 nm lies above the direct gap, so the index there is the real part of a complex one, which we haven't tested and which can change fast with the wavelength. The mean index doesn't rise from 656 nm to 486, where it is 3.25 and 2.78, so it has no Abbe number.", "Sunlight (AM1.5G) offers 23.4 mA/cm² above the band gap of 1.67 eV, of which a film 500 nm thick on a mirror, with no reflection at its front, absorbs 23.1. With only the radiative loss of a perfect absorber with that gap, a film's efficiency would be 29.2%.", "The remaining notes are on the crystal's structure and ground state.", "The magnetic order is undecided, since the lowest states are too close to rank with confidence.", "The gap depends on the order: in r²SCAN+rVV10 and on the same k-points, another state, with a net moment of 12.0 μB per formula unit, has a gap that is 0.08 eV narrower."]}, "run_times": {"this_property": ["HSE06 single point with band energies, 2 runs (32 atoms, 16 k-points, bands at 2 k-points, spin-polarised): 30 to 35 min each on 32 vCPUs (Intel Xeon).", "PBEsol+U single point, 2 runs (32 atoms, 4 k-points, spin-polarised): 23 s to 6.0 min each on 4 vCPUs (Intel Xeon).", "PBEsol+U search for the lowest filling of the orbitals (32 atoms, 4 k-points, spin-polarised, light settings): 8.1 min on 4 vCPUs (Intel Xeon).", "r²SCAN+rVV10 single point with independent-particle optics (32 atoms, 49 k-points, 235 empty bands, k·p interpolation between the k-points, spin-polarised): 23 min on 32 vCPUs (Intel Xeon).", "r²SCAN+rVV10 single point with independent-particle optics (32 atoms, 49 k-points, 1 k-point for the optics, 131 empty bands, spin-polarised): 9.7 min on 16 vCPUs (Intel Xeon).", "Together these used 50 vCPU-hours."]}}